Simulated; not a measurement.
{"material": "TaPd₃ on AlAs(001)", "family": "metallic compounds on III–V and II–VI semiconductors", "design": {"semiconductor": "AlAs", "face": "(001)", "contact": "TaPd3"}, "name": "TaPd₃ on AlAs(001)", "semiconductor": "AlAs", "semiconductor_face": "(001)", "contact": "TaPd3", "contact_structure": "relaxed from COD 1523443", "contact_space_group": "I4/mmm", "spin": "none, so any magnetic order is left out", "terminating_element": null, "segregated_element": null, "method": "Periodic cells of alternating semiconductor and contact, each with two interfaces and its own orientation of the contact, which takes the strain. The learned potential PET-MAD chose each cell's endings and arrangement. Our DFT code then relaxed all but the semiconductor's middle in r²SCAN (PAW, 480 eV). A barrier joins r²SCAN's Fermi level to the bulk's HSE06 band edges through the electrostatic potential in that middle, with spin–orbit coupling in the valence edge. It and the interface energy are means of the cell's two interfaces. The interface energy is against the bulk semiconductor and the strained contact, whose strain energy is the learned potential's, at the chemical potentials given, which are in the middle of any range that is left free, and against the pure element for any added atoms. That with no reservoir has each cell at the potentials that favour it least, of those that the two crystals allow. A relaxation has settled once its forces are under 0.12 eV/Å and the next step promises under 0.03 eV, or once they are under 0.35 eV/Å and two steps have gained under 0.03 eV.", "check_against_measurements": {"summary": "This method failed its comparison with measurements on such contacts. Against 47 published barriers of cleanly laid contacts on III–V crystals, nearly all pure metals and two on an antimony-covered face, it was 0.30 eV off (root mean square), and 0.19 eV too low on average. The difference between two contacts on one crystal was 0.22 eV off, which is worse than the 0.17 eV of predicting none, though the difference between two semiconductors under one metal did beat that. These compounds, the ordered alloys and interface energies are unchecked. So these values are this method's, and aren't known to be a real contact's.", "properties": {}}, "notes": ["arsenic's chemical potential is against its layers as r²SCAN relaxed them, which lie much further apart than in grey arsenic", "every interface is clean and at 0 K; the search lets the outer 3 to 4 Å of each crystal mix, which for a reactive metal can take up most or all of the contact, as that may be only 11 Å thick", "the search is short and can miss the lowest arrangement, and the barriers have no image lowering or band bending", "the k-mesh is shifted to leave out the zone's centre, so states at a band's very edge aren't sampled; a negative barrier means that the Fermi level lies in the band, and its size is rough", "VASP supplied the band edges' small steps from the k-mesh to the true extrema, and the spin–orbit shift"], "caution": "Some of these results are doubtful; see the notes after them.", "electron_barrier_eV": 0.78, "hole_barrier_eV": 1.21, "hse06_band_gap_eV": 1.99, "interface_energy_J_per_m2": 0.43, "interface_energy_with_no_reservoir_J_per_m2": 1.1, "values_are": "means over the cells", "cells_without_a_result": 0, "barrier_standard_error_eV": 0.09, "barrier_standard_error_is": "from these cells' scatter", "chemical_potentials_against_the_elements_eV": {"Al": -0.63, "As": -0.63, "Ta": -0.98, "Pd": -0.33}, "cells": [{"contact_face": "(001)", "contact_strains_percent": [3.1, 3.1], "area_angstrom2": 64.4, "formula": "Al32As28Pd46Ta12", "electron_barrier_eV": 0.89, "hole_barrier_eV": 1.1, "interface_energy_J_per_m2": 0.21, "depth_of_the_deepest_atom_whose_bonding_differs_from_the_bulks_angstrom": 4.2, "k_mesh": [4, 4, 1], "largest_force_eV_per_angstrom": 0.065, "relaxation_settled": true, "thickest_mixed_layer_angstrom": 0.4, "contact_atoms": 58, "contact_atoms_over_3.6_angstrom_from_the_semiconductors": 32, "structure_from_the_learned_potential": {"lattice_angstrom": [[8.028, 0.0, 0.0], [0.0, 8.028, 0.0], [2.005, 2.002, 34.95]], "species": ["Ta", "Ta", "Pd", "Pd", "Pd", "Pd", "Ta", "Ta", "Pd", "Pd", "Pd", "Pd", "Pd", "Pd", "Pd", "Pd", "Al", "Al", "Al", "Al", "Pd", "As", "As", "As", "As", "Al", "Al", "Al", "Al", "As", "As", "As", "As", "Al", "Al", "Al", "Al", "As", "As", "As", "As", "Al", "Al", "Al", "Al", "As", "As", "As", "As", "Al", "Al", "Al", "Al", "As", "As", "As", "As", "Al", "Al", "Al", "Al", "As", "As", "As", "As", "Al", "Al", "Al", "Al", "As", "As", "As", "As", "Pd", "Al", "Al", "Al", "Al", "Pd", "Pd", "Pd", "Pd", "Pd", "Pd", "Pd", "Pd", "Ta", "Ta", "Pd", "Pd", "Pd", "Pd", "Ta", "Ta", "Pd", "Pd", "Pd", "Pd", "Pd", "Pd", "Pd", "Pd", "Pd", "Pd", "Pd", "Pd", "Ta", "Ta", "Ta", "Ta", "Pd", "Pd", "Pd", "Pd", "Pd", "Pd", "Pd", "Pd"], "cartesian_positions_angstrom": [[0.002, 8.03, -13.614], [4.013, 8.019, -13.601], [6.025, 2.037, -13.58], [2.002, 2.035, -13.58], [6.021, 5.983, -13.58], [2.006, 5.985, -13.579], [4.016, 4.015, -13.594], [8.028, 4.006, -13.575], [6.029, 8.023, -11.75], [1.998, 8.023, -11.745], [4.015, 2.025, -11.732], [4.015, 5.994, -11.726], [8.028, 6.026, -11.714], [8.028, 1.993, -11.708], [1.982, 4.01, -11.611], [6.046, 4.01, -11.608], [2.058, 6.085, -10.052], [5.969, 6.088, -10.05], [2.064, 1.938, -10.051], [5.964, 1.935, -10.05], [4.013, 8.027, -9.69], [6.003, 4.01, -8.641], [2.023, 4.01, -8.64], [1.827, 8.023, -8.471], [6.197, 8.024, -8.465], [8.027, 4.013, -7.221], [4.013, 4.013, -7.156], [4.013, -0.001, -7.108], [8.028, 0.0, -6.884], [4.013, 6.014, -5.708], [4.013, 2.012, -5.708], [8.028, 5.944, -5.672], [8.028, 2.083, -5.672], [6.021, 2.007, -4.257], [6.021, 6.021, -4.257], [2.007, 2.007, -4.257], [2.007, 6.021, -4.257], [6.021, 4.014, -2.838], [6.021, 0.0, -2.838], [2.007, 4.014, -2.838], [2.007, 0.0, -2.838], [0.0, 0.0, -1.419], [0.0, 4.014, -1.419], [4.014, 0.0, -1.419], [4.014, 4.014, -1.419], [0.0, 2.007, 0.0], [0.0, 6.021, 0.0], [4.014, 2.007, 0.0], [4.014, 6.021, 0.0], [2.007, 6.021, 1.419], [2.007, 2.007, 1.419], [6.021, 6.021, 1.419], [6.021, 2.007, 1.419], [2.007, 0.0, 2.838], [2.007, 4.014, 2.838], [6.021, 0.0, 2.838], [6.021, 4.014, 2.838], [4.014, 4.014, 4.257], [4.014, 0.0, 4.257], [8.028, 4.014, 4.257], [8.028, 0.0, 4.257], [4.09, 6.02, 5.673], [4.021, 2.006, 5.709], [7.95, 6.02, 5.673], [8.022, 2.007, 5.71], [2.006, 6.024, 6.883], [2.008, 2.01, 7.11], [6.021, 2.006, 7.155], [6.02, 6.021, 7.219], [2.01, 7.852, 8.465], [2.009, 4.193, 8.469], [6.021, 3.996, 8.64], [6.022, 0.015, 8.643], [2.003, 2.005, 9.692], [0.07, 0.055, 10.049], [3.944, 0.059, 10.049], [0.066, 3.956, 10.048], [3.946, 3.953, 10.049], [6.02, 7.998, 11.609], [6.02, 4.032, 11.612], [0.007, 6.018, 11.708], [4.005, 6.018, 11.709], [4.034, 2.004, 11.728], [8.007, 2.004, 11.728], [2.006, 4.022, 11.743], [2.006, 8.011, 11.748], [6.019, 6.022, 13.575], [6.019, 2.005, 13.593], [7.99, 8.02, 13.576], [4.045, 8.021, 13.576], [7.994, 4.013, 13.577], [4.042, 4.012, 13.577], [2.005, 2.01, 13.6], [2.005, 6.018, 13.613], [6.02, 8.022, 15.542], [6.02, 4.01, 15.54], [2.006, 8.028, 15.527], [2.006, 4.005, 15.529], [0.001, 2.002, 15.535], [-0.004, 6.016, 15.536], [4.011, 2.002, 15.536], [4.016, 6.016, 15.536], [6.019, 2.001, 17.474], [6.018, 6.014, 17.477], [2.005, 2.0, 17.476], [2.005, 6.015, 17.464], [4.011, 4.011, 17.475], [4.009, 8.025, 17.475], [8.024, 4.01, 17.475], [8.026, 8.025, 17.475], [4.016, 2.001, 19.42], [4.011, 6.014, 19.408], [-0.002, 2.001, 19.421], [0.003, 6.014, 19.407], [6.02, 4.004, 19.415], [6.02, 8.023, 19.412], [2.006, 4.01, 19.41], [2.006, 8.018, 19.414]]}, "structure_relaxed_in_r2scan": {"lattice_angstrom": [[8.028, 0.0, 0.0], [0.0, 8.028, 0.0], [2.006, 2.005, 34.89]], "species": ["Ta", "Ta", "Pd", "Pd", "Pd", "Pd", "Ta", "Ta", "Pd", "Pd", "Pd", "Pd", "Pd", "Pd", "Pd", "Pd", "Al", "Al", "Al", "Al", "Pd", "As", "As", "As", "As", "Al", "Al", "Al", "Al", "As", "As", "As", "As", "Al", "Al", "Al", "Al", "As", "As", "As", "As", "Al", "Al", "Al", "Al", "As", "As", "As", "As", "Al", "Al", "Al", "Al", "As", "As", "As", "As", "Al", "Al", "Al", "Al", "As", "As", "As", "As", "Al", "Al", "Al", "Al", "As", "As", "As", "As", "Pd", "Al", "Al", "Al", "Al", "Pd", "Pd", "Pd", "Pd", "Pd", "Pd", "Pd", "Pd", "Ta", "Ta", "Pd", "Pd", "Pd", "Pd", "Ta", "Ta", "Pd", "Pd", "Pd", "Pd", "Pd", "Pd", "Pd", "Pd", "Pd", "Pd", "Pd", "Pd", "Ta", "Ta", "Ta", "Ta", "Pd", "Pd", "Pd", "Pd", "Pd", "Pd", "Pd", "Pd"], "cartesian_positions_angstrom": [[-0.0, 8.025, -13.583], [4.014, 8.026, -13.566], [6.029, 2.049, -13.54], [1.999, 2.048, -13.54], [6.026, 5.974, -13.539], [2.001, 5.975, -13.539], [4.013, 4.012, -13.561], [8.027, 4.012, -13.53], [6.033, 8.026, -11.751], [1.994, 8.026, -11.751], [4.013, 2.026, -11.69], [4.013, 5.998, -11.688], [8.027, 6.034, -11.643], [8.027, 1.99, -11.641], [1.99, 4.012, -11.585], [6.037, 4.012, -11.584], [2.023, 6.105, -10.056], [6.003, 6.105, -10.056], [2.023, 1.919, -10.056], [6.002, 1.919, -10.056], [4.013, 8.028, -9.687], [6.011, 4.012, -8.655], [2.016, 4.012, -8.654], [1.837, 8.026, -8.451], [6.19, 8.025, -8.451], [8.028, 4.013, -7.237], [4.014, 4.013, -7.189], [4.013, -0.001, -7.12], [8.027, 0.0, -6.893], [4.014, 6.006, -5.709], [4.014, 2.021, -5.709], [8.028, 5.941, -5.667], [8.028, 2.086, -5.667], [6.021, 2.007, -4.257], [6.021, 6.021, -4.257], [2.007, 2.007, -4.257], [2.007, 6.021, -4.257], [6.021, 4.014, -2.838], [6.021, 0.0, -2.838], [2.007, 4.014, -2.838], [2.007, 0.0, -2.838], [0.0, 0.0, -1.419], [0.0, 4.014, -1.419], [4.014, 0.0, -1.419], [4.014, 4.014, -1.419], [0.0, 2.007, 0.0], [0.0, 6.021, 0.0], [4.014, 2.007, 0.0], [4.014, 6.021, 0.0], [2.007, 6.021, 1.419], [2.007, 2.007, 1.419], [6.021, 6.021, 1.419], [6.021, 2.007, 1.419], [2.007, 0.0, 2.838], [2.007, 4.014, 2.838], [6.021, 0.0, 2.838], [6.021, 4.014, 2.838], [4.014, 4.014, 4.257], [4.014, 0.0, 4.257], [8.028, 4.014, 4.257], [8.028, 0.0, 4.257], [4.093, 6.02, 5.669], [4.028, 2.007, 5.712], [7.948, 6.02, 5.669], [8.013, 2.007, 5.712], [2.007, 6.02, 6.897], [2.007, 2.007, 7.126], [6.02, 2.006, 7.193], [6.021, 6.02, 7.24], [2.007, 7.857, 8.459], [2.007, 4.184, 8.46], [6.02, 4.004, 8.66], [6.02, 0.007, 8.66], [2.005, 2.006, 9.695], [0.085, 0.016, 10.064], [3.928, 0.016, 10.064], [0.085, 3.993, 10.065], [3.928, 3.994, 10.065], [6.02, 8.008, 11.596], [6.02, 4.027, 11.597], [0.016, 6.018, 11.651], [3.997, 6.018, 11.652], [4.033, 2.004, 11.701], [8.006, 2.004, 11.701], [2.006, 4.022, 11.763], [2.006, 8.014, 11.762], [6.021, 6.017, 13.54], [6.02, 2.003, 13.575], [7.983, 8.016, 13.553], [4.056, 8.017, 13.553], [7.984, 4.018, 13.553], [4.055, 4.018, 13.553], [2.007, 2.003, 13.584], [2.006, 6.018, 13.595], [6.02, 8.018, 15.512], [6.02, 4.016, 15.511], [2.006, 8.03, 15.495], [2.006, 4.004, 15.496], [0.004, 2.003, 15.503], [-0.006, 6.017, 15.499], [4.008, 2.003, 15.504], [4.019, 6.017, 15.499], [6.02, 2.003, 17.446], [6.02, 6.016, 17.462], [2.006, 2.002, 17.462], [2.006, 6.017, 17.443], [4.01, 4.01, 17.453], [4.009, 8.024, 17.453], [8.03, 4.01, 17.453], [8.031, 8.024, 17.453], [4.02, 2.003, 19.411], [4.008, 6.017, 19.395], [-0.008, 2.003, 19.411], [0.004, 6.017, 19.394], [6.02, 4.003, 19.403], [6.02, 8.03, 19.402], [2.006, 4.015, 19.406], [2.006, 8.019, 19.407]]}}, {"contact_face": "(100)", "contact_strains_percent": [3.1, 0.2], "area_angstrom2": 64.4, "formula": "Al33As32Pd43Ta11", "electron_barrier_eV": 0.61, "hole_barrier_eV": 1.39, "interface_energy_J_per_m2": 0.49, "rough_electron_barriers_at_the_semiconductors_upper_and_lower_faces_from_the_field_in_its_middle_eV": [0.44, 0.77], "depth_of_the_deepest_atom_whose_bonding_differs_from_the_bulks_angstrom": 5.6, "k_mesh": [4, 4, 1], "largest_force_eV_per_angstrom": 0.064, "relaxation_settled": true, "thickest_mixed_layer_angstrom": 2.3, "contact_atoms": 54, "contact_atoms_over_3.6_angstrom_from_the_semiconductors": 21, "structure_from_the_learned_potential": {"lattice_angstrom": [[8.028, 0.0, 0.0], [0.0, 8.028, 0.0], [4.017, -3.515, 35.026]], "species": ["Pd", "Pd", "Pd", "Pd", "Pd", "Pd", "Ta", "Ta", "Al", "Pd", "Pd", "Ta", "Pd", "Pd", "Pd", "Pd", "Pd", "As", "As", "As", "As", "Al", "Al", "Al", "Al", "As", "As", "As", "As", "Al", "Al", "Al", "Al", "As", "As", "As", "As", "Al", "Al", "Al", "Al", "As", "As", "As", "As", "Al", "Al", "Al", "Al", "As", "As", "As", "As", "Al", "Al", "Al", "Al", "As", "As", "As", "As", "Al", "Al", "Al", "Al", "As", "As", "As", "As", "Al", "Al", "Al", "Al", "Pd", "Pd", "As", "As", "As", "As", "Pd", "Pd", "Pd", "Pd", "Al", "Al", "Al", "Al", "Pd", "Pd", "Pd", "Pd", "Pd", "Pd", "Ta", "Ta", "Pd", "Pd", "Ta", "Ta", "Pd", "Pd", "Pd", "Pd", "Pd", "Pd", "Ta", "Ta", "Pd", "Pd", "Pd", "Pd", "Pd", "Pd", "Ta", "Ta", "Pd", "Pd", "Pd", "Pd"], "cartesian_positions_angstrom": [[2.011, 4.024, -15.099], [2.011, 8.025, -15.056], [6.025, 8.037, -15.06], [4.037, 1.975, -15.077], [8.012, 1.976, -15.076], [6.025, 3.933, -15.046], [4.025, 6.001, -14.991], [8.021, 6.001, -14.991], [2.014, 2.111, -13.484], [6.024, 5.938, -13.192], [2.01, 6.011, -13.16], [6.024, 1.992, -13.148], [4.132, 7.993, -13.09], [7.919, 7.994, -13.094], [0.02, 3.908, -13.076], [4.001, 3.908, -13.074], [2.011, 0.516, -11.577], [4.029, 5.946, -11.528], [8.016, 5.944, -11.528], [7.969, 2.073, -11.346], [4.074, 2.074, -11.346], [2.009, 6.042, -10.094], [6.023, 5.989, -10.063], [6.022, 1.977, -9.844], [2.005, 2.09, -9.762], [6.02, 7.952, -8.555], [6.02, 4.039, -8.546], [2.005, 7.996, -8.523], [2.006, 4.13, -8.512], [8.016, 8.006, -7.1], [4.022, 8.007, -7.101], [8.011, 4.033, -7.093], [4.028, 4.033, -7.093], [4.015, 6.021, -5.673], [4.015, 2.004, -5.706], [8.025, 6.021, -5.673], [8.027, 2.003, -5.705], [6.021, 2.007, -4.257], [6.021, 6.021, -4.257], [2.007, 2.007, -4.257], [2.007, 6.021, -4.257], [6.021, 4.014, -2.838], [6.021, 0.0, -2.838], [2.007, 4.014, -2.838], [2.007, 0.0, -2.838], [0.0, 0.0, -1.419], [0.0, 4.014, -1.419], [4.014, 0.0, -1.419], [4.014, 4.014, -1.419], [0.0, 2.007, 0.0], [0.0, 6.021, 0.0], [4.014, 2.007, 0.0], [4.014, 6.021, 0.0], [2.007, 6.021, 1.419], [2.007, 2.007, 1.419], [6.021, 6.021, 1.419], [6.021, 2.007, 1.419], [2.007, 0.0, 2.838], [2.007, 4.014, 2.838], [6.021, 0.0, 2.838], [6.021, 4.014, 2.838], [4.014, 4.014, 4.257], [4.014, 0.0, 4.257], [8.028, 4.014, 4.257], [8.028, 0.0, 4.257], [4.018, 6.007, 5.657], [4.012, 2.01, 5.732], [8.031, 6.007, 5.657], [8.026, 2.01, 5.732], [2.011, 6.024, 7.03], [6.024, 6.024, 7.03], [6.02, 2.223, 7.214], [2.006, 2.223, 7.214], [4.015, 1.348, 8.461], [0.002, 1.348, 8.462], [2.01, 7.845, 8.644], [6.023, 7.845, 8.644], [2.012, 4.234, 8.722], [6.026, 4.234, 8.722], [4.02, 4.495, 10.286], [8.033, 4.494, 10.286], [6.026, 2.366, 10.397], [2.014, 2.365, 10.396], [8.036, 0.372, 10.681], [4.021, 0.372, 10.681], [6.026, 6.29, 10.691], [2.012, 6.29, 10.691], [8.031, 6.481, 12.293], [4.016, 6.481, 12.293], [6.024, 4.418, 12.348], [6.024, 0.476, 12.335], [2.01, 0.476, 12.337], [2.01, 4.417, 12.346], [8.03, 2.575, 12.398], [4.017, 2.575, 12.398], [6.025, 2.476, 14.275], [2.011, 2.476, 14.275], [6.024, 6.504, 14.23], [2.01, 6.502, 14.229], [8.033, 0.505, 14.249], [4.02, 0.505, 14.249], [8.034, 4.491, 14.264], [4.019, 4.491, 14.263], [4.023, 6.505, 16.158], [8.028, 6.504, 16.159], [4.02, 2.478, 16.176], [8.029, 2.478, 16.176], [6.027, 4.525, 16.161], [2.014, 4.52, 16.162], [6.027, 0.456, 16.167], [2.013, 0.452, 16.158], [2.013, 2.48, 18.069], [6.026, 2.499, 18.061], [2.013, 6.496, 18.062], [6.025, 6.497, 18.075], [4.016, 0.51, 18.066], [8.039, 0.51, 18.066], [4.019, 4.459, 18.067], [8.036, 4.458, 18.066]]}, "structure_relaxed_in_r2scan": {"lattice_angstrom": [[8.028, 0.0, 0.0], [0.0, 8.028, 0.0], [4.016, -3.506, 35.006]], "species": ["Pd", "Pd", "Pd", "Pd", "Pd", "Pd", "Ta", "Ta", "Al", "Pd", "Pd", "Ta", "Pd", "Pd", "Pd", "Pd", "Pd", "As", "As", "As", "As", "Al", "Al", "Al", "Al", "As", "As", "As", "As", "Al", "Al", "Al", "Al", "As", "As", "As", "As", "Al", "Al", "Al", "Al", "As", "As", "As", "As", "Al", "Al", "Al", "Al", "As", "As", "As", "As", "Al", "Al", "Al", "Al", "As", "As", "As", "As", "Al", "Al", "Al", "Al", "As", "As", "As", "As", "Al", "Al", "Al", "Al", "Pd", "Pd", "As", "As", "As", "As", "Pd", "Pd", "Pd", "Pd", "Al", "Al", "Al", "Al", "Pd", "Pd", "Pd", "Pd", "Pd", "Pd", "Ta", "Ta", "Pd", "Pd", "Ta", "Ta", "Pd", "Pd", "Pd", "Pd", "Pd", "Pd", "Ta", "Ta", "Pd", "Pd", "Pd", "Pd", "Pd", "Pd", "Ta", "Ta", "Pd", "Pd", "Pd", "Pd"], "cartesian_positions_angstrom": [[2.009, 4.016, -15.111], [2.009, 8.034, -15.043], [6.022, 8.05, -15.082], [4.035, 1.97, -15.066], [8.01, 1.969, -15.066], [6.022, 3.906, -15.062], [4.01, 5.995, -15.012], [8.034, 5.995, -15.012], [2.009, 2.134, -13.5], [6.022, 5.932, -13.249], [2.008, 5.994, -13.181], [6.022, 1.972, -13.175], [4.157, 7.962, -13.093], [7.887, 7.961, -13.094], [0.006, 3.93, -13.073], [4.011, 3.93, -13.073], [2.008, 0.548, -11.653], [4.031, 5.957, -11.527], [8.012, 5.957, -11.527], [7.966, 2.077, -11.337], [4.077, 2.078, -11.336], [2.007, 6.063, -10.084], [6.021, 5.99, -10.053], [6.021, 1.968, -9.855], [2.007, 2.09, -9.803], [6.02, 7.949, -8.534], [6.021, 4.033, -8.534], [2.007, 8.016, -8.514], [2.007, 4.128, -8.52], [8.022, 8.008, -7.104], [4.019, 8.008, -7.104], [8.017, 4.03, -7.106], [4.024, 4.03, -7.106], [4.016, 6.019, -5.664], [4.015, 2.007, -5.692], [8.025, 6.019, -5.664], [8.026, 2.007, -5.692], [6.021, 2.007, -4.257], [6.021, 6.021, -4.257], [2.007, 2.007, -4.257], [2.007, 6.021, -4.257], [6.021, 4.014, -2.838], [6.021, 0.0, -2.838], [2.007, 4.014, -2.838], [2.007, 0.0, -2.838], [0.0, 0.0, -1.419], [0.0, 4.014, -1.419], [4.014, 0.0, -1.419], [4.014, 4.014, -1.419], [0.0, 2.007, 0.0], [0.0, 6.021, 0.0], [4.014, 2.007, 0.0], [4.014, 6.021, 0.0], [2.007, 6.021, 1.419], [2.007, 2.007, 1.419], [6.021, 6.021, 1.419], [6.021, 2.007, 1.419], [2.007, 0.0, 2.838], [2.007, 4.014, 2.838], [6.021, 0.0, 2.838], [6.021, 4.014, 2.838], [4.014, 4.014, 4.257], [4.014, 0.0, 4.257], [8.028, 4.014, 4.257], [8.028, 0.0, 4.257], [4.014, 6.006, 5.649], [4.014, 2.011, 5.723], [8.029, 6.006, 5.649], [8.027, 2.011, 5.723], [2.008, 6.039, 7.042], [6.022, 6.039, 7.04], [6.021, 2.238, 7.224], [2.008, 2.237, 7.223], [4.015, 1.374, 8.415], [0.002, 1.374, 8.415], [2.008, 7.85, 8.651], [6.022, 7.849, 8.65], [2.009, 4.232, 8.708], [6.023, 4.233, 8.709], [4.017, 4.449, 10.274], [8.03, 4.449, 10.274], [6.024, 2.37, 10.368], [2.01, 2.371, 10.371], [8.031, 0.379, 10.647], [4.017, 0.379, 10.647], [6.024, 6.299, 10.684], [2.01, 6.299, 10.685], [8.03, 6.501, 12.266], [4.016, 6.501, 12.266], [6.024, 4.423, 12.332], [6.023, 0.5, 12.333], [2.01, 0.498, 12.333], [2.01, 4.422, 12.332], [8.029, 2.57, 12.387], [4.019, 2.57, 12.387], [6.024, 2.49, 14.276], [2.01, 2.488, 14.27], [6.024, 6.492, 14.222], [2.01, 6.49, 14.214], [8.029, 0.508, 14.234], [4.019, 0.508, 14.234], [8.03, 4.492, 14.248], [4.017, 4.492, 14.248], [4.016, 6.502, 16.141], [8.032, 6.502, 16.141], [4.021, 2.479, 16.172], [8.028, 2.479, 16.172], [6.024, 4.523, 16.148], [2.01, 4.51, 16.148], [6.024, 0.455, 16.151], [2.01, 0.459, 16.14], [2.011, 2.48, 18.052], [6.024, 2.506, 18.033], [2.01, 6.495, 18.037], [6.024, 6.488, 18.068], [4.012, 0.498, 18.04], [8.036, 0.499, 18.04], [4.019, 4.469, 18.043], [8.029, 4.468, 18.043]]}}, {"contact_face": "(001)", "contact_strains_percent": [3.1, 3.1], "area_angstrom2": 80.6, "formula": "Al42As35Pd57Ta15", "electron_barrier_eV": 0.85, "hole_barrier_eV": 1.14, "interface_energy_J_per_m2": 0.59, "rough_electron_barriers_at_the_semiconductors_upper_and_lower_faces_from_the_field_in_its_middle_eV": [0.77, 0.93], "depth_of_the_deepest_atom_whose_bonding_differs_from_the_bulks_angstrom": 4.2, "k_mesh": [4, 4, 1], "largest_force_eV_per_angstrom": 0.067, "relaxation_settled": true, "thickest_mixed_layer_angstrom": 0.6, "contact_atoms": 72, "contact_atoms_over_3.6_angstrom_from_the_semiconductors": 45, "structure_from_the_learned_potential": {"lattice_angstrom": [[4.014, 8.028, 0.0], [-8.028, 4.014, 0.0], [0.902, -2.997, 35.307]], "species": ["Pd", "Ta", "Ta", "Pd", "Ta", "Ta", "Pd", "Pd", "Pd", "Ta", "Pd", "Pd", "Pd", "Pd", "Pd", "Pd", "Pd", "Pd", "Pd", "Pd", "Al", "Al", "Al", "Al", "Al", "Al", "Pd", "As", "As", "As", "As", "As", "Al", "Al", "Al", "Al", "Al", "As", "As", "As", "As", "As", "Al", "Al", "Al", "Al", "Al", "As", "As", "As", "As", "As", "Al", "Al", "Al", "Al", "Al", "As", "As", "As", "As", "As", "Al", "Al", "Al", "Al", "Al", "As", "As", "As", "As", "As", "Al", "Al", "Al", "Al", "Al", "As", "As", "As", "As", "As", "Al", "Al", "Al", "Al", "Al", "As", "As", "As", "As", "As", "Al", "Pd", "Al", "Al", "Al", "Al", "Al", "Pd", "Pd", "Pd", "Pd", "Pd", "Pd", "Pd", "Pd", "Pd", "Pd", "Ta", "Pd", "Pd", "Pd", "Pd", "Ta", "Ta", "Ta", "Ta", "Pd", "Pd", "Pd", "Pd", "Pd", "Pd", "Pd", "Pd", "Pd", "Pd", "Pd", "Pd", "Pd", "Pd", "Pd", "Pd", "Ta", "Ta", "Ta", "Ta", "Ta", "Pd", "Pd", "Pd", "Pd", "Pd", "Pd", "Pd", "Pd", "Pd", "Pd"], "cartesian_positions_angstrom": [[-3.968, 3.537, -13.86], [-0.396, 8.633, -13.86], [-6.819, 3.921, -13.844], [-3.242, 9.1, -13.801], [-1.156, 3.11, -13.793], [-3.585, 6.317, -13.778], [2.47, 8.228, -13.738], [-6.414, 6.723, -13.726], [-0.799, 5.886, -13.727], [2.043, 5.479, -13.686], [-1.541, 10.333, -12.088], [-2.79, 1.912, -12.059], [-5.172, 5.087, -11.912], [-2.015, 7.582, -11.88], [-0.018, 1.54, -11.842], [-2.442, 4.724, -11.847], [0.82, 7.079, -11.828], [-4.325, 10.683, -11.791], [-4.809, 7.897, -11.794], [0.42, 4.31, -11.745], [-4.071, 3.354, -10.318], [-1.033, 6.003, -10.208], [-6.415, 6.261, -10.125], [2.121, 5.859, -10.042], [-2.671, 9.788, -10.006], [-1.586, 1.821, -9.91], [-0.118, 8.927, -9.76], [-1.931, 4.048, -8.689], [-6.067, 4.055, -8.69], [-2.109, 7.788, -8.586], [2.049, 7.872, -8.475], [1.981, 3.987, -8.45], [-4.017, 4.034, -7.188], [-0.038, 8.091, -7.135], [-7.984, 4.01, -7.065], [-0.029, 4.04, -7.054], [-4.036, 7.964, -7.053], [0.0, 10.079, -5.716], [-4.012, 5.971, -5.676], [-3.995, 10.009, -5.692], [-0.001, 2.011, -5.68], [-0.018, 6.065, -5.691], [2.007, 6.021, -4.257], [-2.007, 2.007, -4.257], [-2.007, 6.021, -4.257], [-2.007, 10.034, -4.257], [-6.021, 6.021, -4.257], [2.007, 8.028, -2.838], [-2.007, 4.014, -2.838], [-2.007, 8.028, -2.838], [-6.021, 4.014, -2.838], [2.007, 4.014, -2.838], [-4.014, 8.028, -1.419], [4.014, 8.028, -1.419], [0.0, 4.014, -1.419], [0.0, 8.028, -1.419], [-4.014, 4.014, -1.419], [-4.014, 10.034, 0.0], [0.0, 2.007, 0.0], [0.0, 6.021, 0.0], [-4.014, 2.007, 0.0], [-4.014, 6.021, 0.0], [-2.007, 6.021, 1.419], [-2.007, 10.034, 1.419], [-6.021, 6.021, 1.419], [2.007, 6.021, 1.419], [-2.007, 2.007, 1.419], [-2.007, 8.028, 2.838], [-6.021, 4.014, 2.838], [2.007, 4.014, 2.838], [2.007, 8.028, 2.838], [-2.007, 4.014, 2.838], [0.0, 4.014, 4.257], [0.0, 8.028, 4.257], [-4.014, 4.014, 4.257], [-4.014, 8.028, 4.257], [0.0, 0.0, 4.257], [-0.081, 6.023, 5.731], [-4.031, 2.002, 5.667], [-3.933, 6.03, 5.717], [-4.047, 10.017, 5.686], [0.035, 2.016, 5.66], [-1.996, 1.979, 7.004], [-5.963, 6.016, 7.04], [1.947, 6.011, 7.058], [-2.031, 10.031, 7.064], [-2.021, 6.094, 7.304], [2.036, 8.022, 8.449], [-6.046, 4.02, 8.467], [-1.851, 3.845, 8.598], [1.92, 4.004, 8.602], [-2.037, 8.273, 8.818], [-4.002, 3.624, 9.857], [-2.489, 6.015, 9.848], [-0.048, 0.057, 10.024], [0.248, 8.54, 10.038], [-4.343, 9.166, 10.168], [0.03, 3.13, 10.193], [-4.942, 6.369, 10.225], [2.111, 6.924, 11.72], [-6.713, 5.376, 11.735], [-1.475, 1.67, 11.754], [1.759, 4.146, 11.775], [-3.078, 10.56, 11.807], [-0.236, 10.143, 11.842], [-3.452, 7.661, 11.91], [-0.712, 7.268, 11.915], [-1.096, 4.552, 11.914], [-3.866, 4.885, 11.994], [3.703, 8.1, 13.693], [0.946, 8.508, 13.692], [-4.679, 9.332, 13.694], [0.12, 2.907, 13.699], [-5.548, 3.7, 13.715], [0.523, 5.726, 13.751], [-5.122, 6.549, 13.777], [-2.661, 3.269, 13.792], [-1.856, 8.927, 13.809], [-2.292, 6.113, 13.824], [-1.066, 4.495, 15.707], [-3.504, 7.732, 15.704], [2.141, 6.915, 15.679], [-0.278, 10.116, 15.69], [-6.727, 5.314, 15.664], [-0.657, 7.322, 15.707], [-3.1, 10.535, 15.688], [-1.48, 1.682, 15.683], [-3.916, 4.893, 15.687], [1.728, 4.117, 15.68], [0.539, 5.708, 17.647], [-1.888, 8.925, 17.638], [3.736, 8.123, 17.641], [-2.695, 3.3, 17.622], [-5.111, 6.506, 17.615], [-4.7, 9.328, 17.638], [0.934, 8.521, 17.65], [-5.513, 3.715, 17.632], [0.128, 2.895, 17.63], [-2.298, 6.11, 17.63], [1.731, 4.075, 19.591], [-0.686, 7.308, 19.57], [-3.094, 10.538, 19.584], [-1.466, 1.716, 19.562], [-3.912, 4.905, 19.572], [2.151, 6.895, 19.595], [-0.294, 10.15, 19.569], [-6.692, 5.32, 19.596], [-1.092, 4.496, 19.564], [-3.505, 7.706, 19.561]]}, "structure_relaxed_in_r2scan": {"lattice_angstrom": [[4.014, 8.028, 0.0], [-8.028, 4.014, 0.0], [0.899, -2.983, 35.276]], "species": ["Pd", "Ta", "Ta", "Pd", "Ta", "Ta", "Pd", "Pd", "Pd", "Ta", "Pd", "Pd", "Pd", "Pd", "Pd", "Pd", "Pd", "Pd", "Pd", "Pd", "Al", "Al", "Al", "Al", "Al", "Al", "Pd", "As", "As", "As", "As", "As", "Al", "Al", "Al", "Al", "Al", "As", "As", "As", "As", "As", "Al", "Al", "Al", "Al", "Al", "As", "As", "As", "As", "As", "Al", "Al", "Al", "Al", "Al", "As", "As", "As", "As", "As", "Al", "Al", "Al", "Al", "Al", "As", "As", "As", "As", "As", "Al", "Al", "Al", "Al", "Al", "As", "As", "As", "As", "As", "Al", "Al", "Al", "Al", "Al", "As", "As", "As", "As", "As", "Al", "Pd", "Al", "Al", "Al", "Al", "Al", "Pd", "Pd", "Pd", "Pd", "Pd", "Pd", "Pd", "Pd", "Pd", "Pd", "Ta", "Pd", "Pd", "Pd", "Pd", "Ta", "Ta", "Ta", "Ta", "Pd", "Pd", "Pd", "Pd", "Pd", "Pd", "Pd", "Pd", "Pd", "Pd", "Pd", "Pd", "Pd", "Pd", "Pd", "Pd", "Ta", "Ta", "Ta", "Ta", "Ta", "Pd", "Pd", "Pd", "Pd", "Pd", "Pd", "Pd", "Pd", "Pd", "Pd"], "cartesian_positions_angstrom": [[-3.972, 3.524, -13.857], [-0.385, 8.625, -13.821], [-6.835, 3.894, -13.808], [-3.238, 9.07, -13.787], [-1.16, 3.058, -13.783], [-3.594, 6.331, -13.763], [2.45, 8.204, -13.729], [-6.434, 6.722, -13.734], [-0.798, 5.891, -13.717], [2.024, 5.474, -13.692], [-1.556, 10.321, -12.07], [-2.772, 1.906, -12.026], [-5.188, 5.083, -11.953], [-2.03, 7.558, -11.838], [-0.008, 1.478, -11.839], [-2.448, 4.71, -11.898], [0.805, 7.06, -11.811], [-4.332, 10.656, -11.816], [-4.819, 7.876, -11.826], [0.394, 4.277, -11.776], [-4.076, 3.433, -10.39], [-1.044, 5.904, -10.235], [-6.392, 6.247, -10.141], [2.147, 5.925, -9.991], [-2.705, 9.912, -9.959], [-1.545, 1.861, -9.884], [-0.125, 9.035, -9.745], [-1.951, 4.029, -8.622], [-6.046, 4.079, -8.608], [-2.092, 7.797, -8.666], [2.045, 7.916, -8.45], [1.984, 3.998, -8.462], [-4.024, 4.042, -7.137], [-0.055, 8.093, -7.159], [-7.984, 4.012, -7.043], [-0.01, 4.034, -7.049], [-4.022, 7.958, -7.1], [-0.001, 10.064, -5.694], [-4.01, 5.998, -5.657], [-3.994, 9.993, -5.69], [-0.0, 2.015, -5.656], [-0.017, 6.074, -5.69], [2.007, 6.021, -4.257], [-2.007, 2.007, -4.257], [-2.007, 6.021, -4.257], [-2.007, 10.034, -4.257], [-6.021, 6.021, -4.257], [2.007, 8.028, -2.838], [-2.007, 4.014, -2.838], [-2.007, 8.028, -2.838], [-6.021, 4.014, -2.838], [2.007, 4.014, -2.838], [-4.014, 8.028, -1.419], [4.014, 8.028, -1.419], [0.0, 4.014, -1.419], [0.0, 8.028, -1.419], [-4.014, 4.014, -1.419], [-4.014, 10.034, 0.0], [0.0, 2.007, 0.0], [0.0, 6.021, 0.0], [-4.014, 2.007, 0.0], [-4.014, 6.021, 0.0], [-2.007, 6.021, 1.419], [-2.007, 10.034, 1.419], [-6.021, 6.021, 1.419], [2.007, 6.021, 1.419], [-2.007, 2.007, 1.419], [-2.007, 8.028, 2.838], [-6.021, 4.014, 2.838], [2.007, 4.014, 2.838], [2.007, 8.028, 2.838], [-2.007, 4.014, 2.838], [0.0, 4.014, 4.257], [0.0, 8.028, 4.257], [-4.014, 4.014, 4.257], [-4.014, 8.028, 4.257], [0.0, 0.0, 4.257], [-0.075, 6.028, 5.712], [-4.037, 2.003, 5.66], [-3.925, 6.033, 5.708], [-4.042, 10.012, 5.688], [0.046, 2.018, 5.653], [-1.992, 1.993, 6.997], [-5.951, 6.016, 7.053], [1.944, 6.013, 7.068], [-2.027, 10.015, 7.094], [-2.004, 6.111, 7.31], [2.07, 8.04, 8.413], [-6.018, 4.016, 8.458], [-1.844, 3.875, 8.572], [1.919, 4.006, 8.601], [-1.97, 8.252, 8.849], [-3.962, 3.577, 9.842], [-2.507, 6.026, 9.867], [-0.02, 0.052, 9.978], [0.361, 8.55, 10.084], [-4.343, 9.197, 10.145], [0.009, 3.111, 10.185], [-4.955, 6.342, 10.201], [2.112, 6.894, 11.734], [-6.716, 5.37, 11.75], [-1.486, 1.676, 11.767], [1.738, 4.134, 11.766], [-3.11, 10.549, 11.83], [-0.272, 10.154, 11.85], [-3.472, 7.656, 11.887], [-0.731, 7.273, 11.877], [-1.11, 4.551, 11.877], [-3.894, 4.889, 11.991], [3.705, 8.094, 13.702], [0.94, 8.499, 13.671], [-4.702, 9.317, 13.691], [0.109, 2.9, 13.682], [-5.579, 3.695, 13.72], [0.506, 5.721, 13.719], [-5.127, 6.535, 13.768], [-2.688, 3.266, 13.761], [-1.867, 8.928, 13.796], [-2.284, 6.114, 13.79], [-1.084, 4.493, 15.675], [-3.508, 7.721, 15.688], [2.129, 6.91, 15.659], [-0.288, 10.114, 15.672], [-6.735, 5.318, 15.655], [-0.664, 7.316, 15.687], [-3.119, 10.525, 15.678], [-1.494, 1.679, 15.661], [-3.92, 4.896, 15.668], [1.713, 4.108, 15.654], [0.528, 5.7, 17.621], [-1.892, 8.92, 17.624], [3.719, 8.12, 17.624], [-2.697, 3.296, 17.606], [-5.116, 6.503, 17.6], [-4.71, 9.313, 17.634], [0.932, 8.525, 17.641], [-5.526, 3.709, 17.617], [0.119, 2.897, 17.616], [-2.299, 6.105, 17.614], [1.723, 4.073, 19.568], [-0.693, 7.303, 19.554], [-3.105, 10.531, 19.558], [-1.47, 1.711, 19.555], [-3.919, 4.908, 19.55], [2.134, 6.888, 19.572], [-0.302, 10.153, 19.554], [-6.704, 5.319, 19.566], [-1.092, 4.496, 19.55], [-3.509, 7.696, 19.544]]}}], "notes_on_the_results": {"notes": ["in 1 of its 3 cells the two crystals have mixed, so the interface isn't abrupt: the barrier there is that of the mixed layer found, and not of the contact's own crystal and face, and the interface energy includes the heat of that reaction, as far as this thin cell and short search let it go", "the search could add or remove atoms at the chemical potentials given, as if from a reservoir, and the interface energy includes what that gained; had the two crystals been their only source, with pure elements left over, the same cells would give 1.10 J/m², or less if those elements reacted in turn"]}, "run_times": ["structure search with the learned potential PET-MAD, 4 runs (114 to 149 atoms): 423 to 873 s each on 16 vCPUs (AMD EPYC, Intel Xeon).", "r²SCAN relaxation in our DFT code, 3 runs (118 to 149 atoms): 110 to 292 s each on 16 vCPUs (AMD EPYC, Intel Xeon).", "r²SCAN single point in our DFT code (118 atoms): 636 s on 16 vCPUs (AMD EPYC).", "r²SCAN single point in our DFT code, 2 runs (119 to 149 atoms): 284 to 319 s each on 16 vCPUs (AMD EPYC, Intel Xeon)."]}